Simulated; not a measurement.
{"property": "adsorption energy", "adsorbate": "pyridine", "adsorbate_name": "pyridine", "adsorbate_formula": "C5H5N", "surface": "α-quartz SiO₂(10-10) with 7.6 vicinal silanols per nm²", "series": ["Adsorption of pyridine on hydroxylated SiO₂, changing its form and face"], "definition": "The energy of the slab with one adsorbate, less those of the relaxed clean slab and the free adsorbate, so that a negative one means binding. It has no zero-point, thermal or spin–orbit term.", "method": "Plane-wave PAW DFT, with a dipole correction and Gaussian smearing of 0.01 eV, extrapolated to none. r²SCAN+rVV10 relaxed the slabs at a cutoff of 570 eV with the Γ point. rev-vdW-DF2, RPBE-D3, HSE06-D3 and ωB97M-V are self-consistent single points on those structures, at 510 eV (570 for ωB97M-V). D3 is the dftd3 library's, with zero damping for RPBE and Becke–Johnson damping for HSE06. The free adsorbate is in a box, at Γ, relaxed from a conformer that the learned potential OrbMol chose. The DFT code's cutoffs are the middle of a smooth edge, and its single points have its search for lower electronic states. The slab's runs have no spin, and that with the adsorbate was tested for a magnetic state.", "slab": "The slab was cut from the bulk crystal, with six planes of Si. Its lowest layers are held at the bulk's places, and their cut bonds are capped with OH. Its top was annealed with the learned potential PET-MAD-S 1.6, and r²SCAN+rVV10 then chose among several forms. Its cell has 30 Si, 70 O and 20 H, and one adsorbate on one side, which is 0.76 per nm².", "search": "The learned potential PET-MAD with D3 and another learned potential proposed poses from 240 starts and 52 further moves. DFT took a few steps in 10 trials, and went on to relax 5. The search was for the whole molecule, and didn't look for its reactions, whose products may lie much lower. Starts were put in contact, so a barrier may lie between the gas and a structure here.", "known_errors": "Against 14 measured energies of small molecules on hydroxylated silica, r²SCAN+rVV10 failed our check. It missed them by 0.51 eV on average (95% of their mean), mostly binding too strongly, and changes between like cases by 0.30 eV (326%). The other methods' errors in the energies were 83% in rev-vdW-DF2, 78% in RPBE-D3, 101% in HSE06-D3 and 93% in ωB97M-V. All but one of those cases set a powder against the best site of a small patch of glass, which has deep hollows and strained Si. They leave out additions across a Si–O bond, by a rule made after the first results. On quartz, the one crystal, r²SCAN+rVV10's error was 5%. In 76 adsorptions of molecules on silicon and, less often, its oxide and nitride, mostly weak ones, the mean differences from our values corrected to CCSD(T) were 8% (0.05 eV) for r²SCAN+rVV10, 10% for rev-vdW-DF2, 12% for ωB97M-V, 15% for RPBE-D3 and 17% for HSE06-D3. In 70 random cases, two searches that were at least as thorough as this one differed by over 0.05 eV in five (by up to 1.2 eV, or about 50%), and in a sixth only one of them found a minimum with the molecule whole. So a lower structure is missed in a few per cent or more. In 25 cases, 1.3 to 2 times the area moved the energy by 0.02 eV on average (1%), and 0.19 at most. In 27 cases on nine crystalline faces, a slab half as thick again moved it by 0.01 eV on average (1%) and 0.08 at most, but on rutile TiO₂(110) the thickness moved it by up to 0.3 eV (12%).", "adsorption_energy_eV": {"r²SCAN+rVV10": -0.83, "rev-vdW-DF2": -0.78, "RPBE-D3": -0.75, "HSE06-D3": -0.84, "ωB97M-V": -0.77}, "agreement": "The 5 functionals agree on the sign. They span 0.09 eV, or 11% of r²SCAN+rVV10's value.", "log10_of_the_desorption_rate_per_s": {"about": "Only an estimate, which takes the binding energy for the barrier. Its prefactor of 1e16 per second is assumed, and could be off by two or three powers of ten. Each 0.1 eV of error in the energy is about another, and r²SCAN+rVV10 mostly binds too strongly, so the true rate is probably higher, and may lie outside the range. A reaction may come first.", "150 °C": {"r²SCAN+rVV10": 6, "range_over_the_functionals": [6, 7]}, "300 °C": {"r²SCAN+rVV10": 9, "range_over_the_functionals": [9, 9]}}, "in_r²SCAN+rVV10": {"geometry": {"about": "A bond here is a distance within 0.4 Å of the sum of two covalent radii, or 0.3 Å with H.", "binding": "No atom of it is within bonding distance of the surface. It accepts 1 hydrogen bond.", "hydrogen_bonds_ang": [{"surface O–H···N": 1.55}], "height_of_its_lowest_N_over_the_outermost_O_ang": 1.85, "largest_move_in_the_slab_but_for_H_ang": {"O": 0.31}, "shortest_distance_to_its_periodic_images_ang": 6.87}, "parts_of_the_energy_eV": {"straining_the_slab": 0.32, "straining_the_adsorbate": 0.02, "joining_the_two_in_those_shapes": -1.17}, "rVV10's_term_within_the_whole_eV": -0.25, "bader_charges_e": {"net_on_the_adsorbate's_atoms": 0.1, "at_its_closest_bonds_before_and_after": {"surface H (which had bonds to 1 O)": [0.64, 0.64], "adsorbate N (which had bonds to 2 C)": [-1.24, -1.3]}}, "dipole_of_the_free_adsorbate_debye": 2.27, "shift_of_the_vacuum_level_on_adsorption_eV": -0.85, "other_relaxed_structures": [{"binding": "No atom of it is within bonding distance of the surface, and it has no ordinary hydrogen bond.", "energy_from_the_same_zero_eV": -0.42}], "structure": {"about": "In Å, from the slab's nearest atom, with z along the outward normal.", "cell_ang": [[11.121, 0.0, 0.0], [0.937, 11.766, 0.0], [0.0, 0.0, 30.0]], "adsorbate": ["C -0.52 3.15 2.87", "C 0.74 2.74 2.45", "C 0.83 1.66 1.60", "N -0.24 0.98 1.18", "C -1.45 1.37 1.58", "C -1.64 2.45 2.43", "H -0.64 4.00 3.53", "H 1.63 3.26 2.77", "H 1.79 1.32 1.22", "H -2.28 0.78 1.21", "H -2.64 2.74 2.72"], "nearest_atoms_of_the_slab": ["H 0.00 0.00 0.00", "H -3.67 0.23 -0.60", "O -3.31 -0.67 -0.51", "O 0.27 -0.52 -0.86", "O 3.77 1.68 -0.52", "H 3.38 2.58 -0.56", "O -4.16 1.87 -0.85", "O 0.58 1.97 -1.70", "O -0.30 4.06 -0.52", "H 1.79 4.22 -0.58", "Si 0.77 0.40 -2.09", "H -5.10 1.97 -0.63", "O 2.73 4.18 -0.79", "H 0.86 -2.04 -0.58", "Si 3.77 0.83 -1.91", "O -1.94 2.52 -2.09", "Si -0.47 3.17 -1.87", "O 2.36 0.20 -2.36", "H -0.75 4.94 -0.52"]}}, "orbital_levels_from_the_vacuum_eV": {"about": "A thin slab's edges differ from a thick crystal's, and may be those of either face. An empty level within 1.2 eV of the vacuum is left out.", "r²SCAN+rVV10": {"clean_slab_over_the_whole_zone": {"highest_filled": -8.49, "lowest_empty": -2.05}, "free_adsorbate": {"highest_filled": -6.22, "lowest_empty": -1.66}, "with_the_adsorbate_on_the_mesh": {"highest_filled": -7.04, "lowest_empty": -2.05, "shares_of_those_on_the_adsorbate": [0.73, 0.97]}}, "HSE06": {"clean_slab_over_the_whole_zone": {"highest_filled": -9.4, "lowest_empty": -1.85}, "free_adsorbate": {"highest_filled": -7.09, "lowest_empty": -1.31}, "with_the_adsorbate_on_the_mesh": {"highest_filled": -7.5, "lowest_empty": -1.65, "shares_of_those_on_the_adsorbate": [0.98, 0.96]}}}, "runs_below": "They are those on the slab with its adsorbate, and any that ran out of memory. The references' had like inputs, and are left out with their warnings. The first steps were stopped after six on purpose, which the DFT code can call a failure.", "run_times": ["relaxations with a learned potential, and not DFT (131 atoms): 20 s on one shared H100.", "search for poses with the learned potential PET-MAD-S 1.6.0 and D3 (131 atoms): 2,250 s on 16 vCPUs (AMD EPYC).", "r²SCAN+rVV10 first steps from several poses in the DFT code, 3 runs (131 atoms): 212 to 419 s each on 8 vCPUs (AMD EPYC, Intel Xeon).", "r²SCAN+rVV10 relaxation, 5 runs (131 atoms): 215 to 627 s each on 8 vCPUs (AMD EPYC, Intel Xeon).", "r²SCAN+rVV10 single point, 2 runs (131 atoms): 228 to 283 s each on 8 vCPUs (Intel Xeon).", "rev-vdW-DF2 and RPBE single points (131 atoms): 31 s on 8 vCPUs (AMD EPYC).", "HSE06 single point (131 atoms): 575 s on 8 vCPUs (Intel Xeon).", "ωB97M-V single point (131 atoms): 524 s on 8 vCPUs (AMD EPYC)."]}